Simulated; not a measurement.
{"formula": "VSe2", "space_group": "P6_3/mmc", "property": "band gap", "method": {"name": "HSE06, without phonons or spin–orbit coupling", "program": "dft", "known_error": "In our tests on 44 magnetic insulators of 3d metals, HSE06 missed the measured gap, mostly an edge of absorption, by 0.7 eV on average, and was usually too wide."}, "notes": ["HSE06 can open a false gap in a magnetic chalcogenide, pnictide or intermetallic compound of V, Cr, Fe, Co or Ni that is really a metal, or make a real gap far too wide: in one of our tests three times the measured one.", "The remaining notes are on the crystal's structure and ground state.", "r²SCAN+rVV10 can choose the wrong magnetic order, or give one to a crystal that really has none."], "structure": {"cell": {"a": 3.338, "c": 12.753}, "sites": [["V", "2b", 0, 0, 0.25], ["Se", "4f", "1/3", "2/3", 0.1261]], "relaxed_in": "r²SCAN+rVV10", "starting_structure": "a calculated one from the Open Quantum Materials Database"}, "values": {"band_gap_eV": 0.66, "gap_type": "indirect", "valence_top_at": "A", "conduction_bottom_at": "K", "least_direct_gap_eV": 0.89, "least_direct_gap_at": "H"}, "ground_state": {"method": "r²SCAN+rVV10", "program": "dft", "energy_above_hull_meV_per_atom": 6, "band_gap_eV": 0.31, "magnetic_order": "antiferromagnetic"}, "run_times": {"this_property": ["HSE06 single point with band energies (6 atoms, 72 k-points, bands at 1 k-point, spin-polarised): 33 s on 16 vCPUs (AMD EPYC).", "PBEsol+U single point, 2 runs (6 atoms, 50 k-points, spin-polarised): 8 to 22 s each on 4 vCPUs (AMD EPYC).", "PBEsol+U search for the lowest filling of the orbitals (6 atoms, 50 k-points, spin-polarised, light settings): 2.7 min on 4 vCPUs (AMD EPYC).", "PBEsol+U single point (6 atoms, 50 k-points, spin-polarised): 8 s on 4 vCPUs (AMD EPYC).", "HSE06 single point (6 atoms, 72 k-points, spin-polarised): 56 s on 16 vCPUs (AMD EPYC).", "Together these used 37 vCPU-minutes."]}}